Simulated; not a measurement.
{"formula": "CaCuGe2O6", "space_group": "C2/c", "property": "infrared spectrum", "method": {"name": "r²SCAN, from the harmonic vibrations at Γ and the Born charges, with those charges from Berry phases, and with the electronic permittivity in HSE06", "program": "dft", "known_error": "In our tests of r²SCAN on 200 measured infrared and Raman lines of 41 crystals, half of the frequencies were within 1.6% and nine in ten within 7%, soft ones worst, but no intensity was compared with a measurement; none of those tests was on a magnet."}, "notes": ["In our tests HSE06's electronic permittivity was 5% below the measured one in MnO, and 7 to 25% below PBEsol+U's in four oxides.", "By symmetry, the optical modes are 14Ag + 16Bg, seen in Raman spectra alone; and 13Au + 14Bu, seen in infrared spectra alone.", "Only a few kinds of bond are examined in naming a mode's motion, so it may also stretch others.", "The lines are at their harmonic, transverse frequencies. Stability away from Γ wasn't calculated. Intensities are areas, averaged over directions and for a mole of the formula as it's written. A relative one has the largest as 100, and is null where symmetry forbids the line. Brackets give the direction of the field that is absorbed. Only the main shares of the kinetic energy are given.", "The remaining notes are on the crystal's structure and ground state.", "A real form can lie above another if it is made at high pressure or temperature. DFT can also misrank two forms, as r²SCAN puts rutile above anatase, and hcp Co above bcc.", "r²SCAN can choose the wrong magnetic order, or give one to a crystal that really has none."], "caution": "The crystal's structure or ground state is in some doubt; see the notes after the results.", "values": {"infrared_active_lines": 27, "strongest_line_cm-1": 750, "its_intensity_km_per_mol": 1118, "total_intensity_km_per_mol": 5948, "highest_polar_longitudinal_frequency_cm-1": 873, "lines": [{"frequency_cm-1": 86, "symmetry": "Ag", "relative_intensity": null, "raman_active": true, "kinetic_energy": "Ge 61%, O 37%"}, {"frequency_cm-1": 96, "symmetry": "Bg", "relative_intensity": null, "raman_active": true, "kinetic_energy": "Ge 52%, Ca 25%, O 17%"}, {"frequency_cm-1": 119, "symmetry": "Bu (⊥ b)", "relative_intensity": 3, "raman_active": false, "kinetic_energy": "O 41%, Cu 30%, Ge 17%"}, {"frequency_cm-1": 126, "symmetry": "Au (∥ b)", "relative_intensity": 4, "raman_active": false, "kinetic_energy": "Cu 49%, O 31%, Ge 21%"}, {"frequency_cm-1": 132, "symmetry": "Ag", "relative_intensity": null, "raman_active": true, "kinetic_energy": "Cu 34%, Ge 33%, Ca 17%"}, {"frequency_cm-1": 135, "symmetry": "Bg", "relative_intensity": null, "raman_active": true, "kinetic_energy": "Ca 31%, O 28%, Cu 27%"}, {"frequency_cm-1": 139, "symmetry": "Bg", "relative_intensity": null, "raman_active": true, "kinetic_energy": "Ca 46%, O 33%"}, {"frequency_cm-1": 140, "symmetry": "Bu (⊥ b)", "relative_intensity": 6, "raman_active": false, "kinetic_energy": "Ca 51%, Ge 23%, O 16%"}, {"frequency_cm-1": 152, "symmetry": "Ag", "relative_intensity": null, "raman_active": true, "kinetic_energy": "Cu 51%, Ca 20%, Ge 18%"}, {"frequency_cm-1": 170, "symmetry": "Au (∥ b)", "relative_intensity": 8, "raman_active": false, "kinetic_energy": "Ca 49%, Ge 35%"}, {"frequency_cm-1": 170, "symmetry": "Bg", "relative_intensity": null, "raman_active": true, "kinetic_energy": "Cu 37%, Ge 27%, O 18%"}, {"frequency_cm-1": 177, "symmetry": "Bg", "relative_intensity": null, "raman_active": true, "kinetic_energy": "Cu 53%, O 32%"}, {"frequency_cm-1": 177, "symmetry": "Ag", "relative_intensity": null, "raman_active": true, "kinetic_energy": "O 69%, Ge 17%"}, {"frequency_cm-1": 189, "symmetry": "Bu (⊥ b)", "relative_intensity": 22, "raman_active": false, "kinetic_energy": "O 58%, Cu 37%"}, {"frequency_cm-1": 207, "symmetry": "Ag", "relative_intensity": null, "raman_active": true, "kinetic_energy": "Ge 44%, O 30%, Ca 18%"}, {"frequency_cm-1": 207, "symmetry": "Bu (⊥ b)", "relative_intensity": 12, "raman_active": false, "kinetic_energy": "O 42%, Ge 31%"}, {"frequency_cm-1": 215, "symmetry": "Au (∥ b)", "relative_intensity": 0, "raman_active": false, "kinetic_energy": "O 41%, Cu 27%, Ca 24%"}, {"frequency_cm-1": 229, "symmetry": "Bg", "relative_intensity": null, "raman_active": true, "kinetic_energy": "Ge 49%, O 28%, Ca 16%"}, {"frequency_cm-1": 233, "symmetry": "Bu (⊥ b)", "relative_intensity": 1, "raman_active": false, "kinetic_energy": "Ca 41%, Cu 25%, Ge 20%"}, {"frequency_cm-1": 247, "symmetry": "Bu (⊥ b)", "relative_intensity": 2, "raman_active": false, "kinetic_energy": "O 64%, Ca 22%"}, {"frequency_cm-1": 253, "symmetry": "Ag", "relative_intensity": null, "raman_active": true, "kinetic_energy": "Ge 42%, O 35%, Ca 23%"}, {"frequency_cm-1": 256, "symmetry": "Au (∥ b)", "relative_intensity": 4, "raman_active": false, "kinetic_energy": "Ge 61%, O 33%"}, {"frequency_cm-1": 262, "symmetry": "Bg", "relative_intensity": null, "raman_active": true, "kinetic_energy": "O 63%, Ca 18%"}, {"frequency_cm-1": 272, "symmetry": "Au (∥ b)", "relative_intensity": 4, "raman_active": false, "kinetic_energy": "O 61%, Ge 34%"}, {"frequency_cm-1": 277, "symmetry": "Bg", "relative_intensity": null, "raman_active": true, "kinetic_energy": "O 72%"}, {"frequency_cm-1": 279, "symmetry": "Bu (⊥ b)", "relative_intensity": 6, "raman_active": false, "kinetic_energy": "O 58%, Ca 17%"}, {"frequency_cm-1": 291, "symmetry": "Ag", "relative_intensity": null, "raman_active": true, "kinetic_energy": "O 94%"}, {"frequency_cm-1": 301, "symmetry": "Bg", "relative_intensity": null, "raman_active": true, "kinetic_energy": "O 40%, Cu 21%, Ge 20%"}, {"frequency_cm-1": 303, "symmetry": "Au (∥ b)", "relative_intensity": 22, "raman_active": false, "kinetic_energy": "O 85%"}, {"frequency_cm-1": 324, "symmetry": "Bu (⊥ b)", "relative_intensity": 13, "raman_active": false, "kinetic_energy": "O 67%, Ge 24%"}, {"frequency_cm-1": 341, "symmetry": "Bu (⊥ b)", "relative_intensity": 67, "raman_active": false, "kinetic_energy": "O 73%, Ca 17%"}, {"frequency_cm-1": 343, "symmetry": "Au (∥ b)", "relative_intensity": 41, "raman_active": false, "kinetic_energy": "O 87%"}, {"frequency_cm-1": 353, "symmetry": "Ag", "relative_intensity": null, "raman_active": true, "kinetic_energy": "O 84%"}, {"frequency_cm-1": 373, "symmetry": "Ag", "relative_intensity": null, "raman_active": true, "kinetic_energy": "O 90%"}, {"frequency_cm-1": 376, "symmetry": "Bg", "relative_intensity": null, "raman_active": true, "kinetic_energy": "O 74%, Cu 15%"}, {"frequency_cm-1": 397, "symmetry": "Au (∥ b)", "relative_intensity": 0, "raman_active": false, "kinetic_energy": "O 82%, Ge 16%"}, {"frequency_cm-1": 409, "symmetry": "Bg", "relative_intensity": null, "raman_active": true, "kinetic_energy": "O 75%"}, {"frequency_cm-1": 429, "symmetry": "Bu (⊥ b)", "relative_intensity": 33, "raman_active": false, "kinetic_energy": "O 82%, Cu 17%"}, {"frequency_cm-1": 440, "symmetry": "Ag", "relative_intensity": null, "raman_active": true, "kinetic_energy": "O 93%"}, {"frequency_cm-1": 467, "symmetry": "Au (∥ b)", "relative_intensity": 1, "raman_active": false, "kinetic_energy": "O 85%, Ge 15%"}, {"frequency_cm-1": 475, "symmetry": "Bg", "relative_intensity": null, "raman_active": true, "kinetic_energy": "O 83%"}, {"frequency_cm-1": 486, "symmetry": "Au (∥ b)", "relative_intensity": 5, "raman_active": false, "kinetic_energy": "O 86%"}, {"frequency_cm-1": 498, "symmetry": "Bu (⊥ b)", "relative_intensity": 26, "raman_active": false, "kinetic_energy": "O 69%, Ge 28%"}, {"frequency_cm-1": 506, "symmetry": "Bg", "relative_intensity": null, "raman_active": true, "kinetic_energy": "O 70%, Ge 29%"}, {"frequency_cm-1": 541, "symmetry": "Ag", "relative_intensity": null, "raman_active": true, "kinetic_energy": "O 79%, Ge 19%"}, {"frequency_cm-1": 716, "symmetry": "Bu (⊥ b)", "relative_intensity": 67, "raman_active": false, "kinetic_energy": "O 92%", "motion": "stretches Ge–O"}, {"frequency_cm-1": 720, "symmetry": "Ag", "relative_intensity": null, "raman_active": true, "kinetic_energy": "O 92%", "motion": "stretches Ge–O"}, {"frequency_cm-1": 730, "symmetry": "Bg", "relative_intensity": null, "raman_active": true, "kinetic_energy": "O 89%", "motion": "stretches Ge–O"}, {"frequency_cm-1": 744, "symmetry": "Au (∥ b)", "relative_intensity": 22, "raman_active": false, "kinetic_energy": "O 90%", "motion": "stretches Ge–O"}, {"frequency_cm-1": 750, "symmetry": "Bu (⊥ b)", "relative_intensity": 100, "raman_active": false, "kinetic_energy": "O 82%, Ge 18%", "motion": "stretches Ge–O"}, {"frequency_cm-1": 784, "symmetry": "Ag", "relative_intensity": null, "raman_active": true, "kinetic_energy": "O 81%, Ge 19%", "motion": "stretches Ge–O"}, {"frequency_cm-1": 789, "symmetry": "Bg", "relative_intensity": null, "raman_active": true, "kinetic_energy": "O 82%, Ge 18%", "motion": "stretches Ge–O"}, {"frequency_cm-1": 804, "symmetry": "Au (∥ b)", "relative_intensity": 53, "raman_active": false, "kinetic_energy": "O 83%, Ge 16%", "motion": "stretches Ge–O"}, {"frequency_cm-1": 806, "symmetry": "Bu (⊥ b)", "relative_intensity": 9, "raman_active": false, "kinetic_energy": "O 87%", "motion": "stretches Ge–O"}, {"frequency_cm-1": 820, "symmetry": "Ag", "relative_intensity": null, "raman_active": true, "kinetic_energy": "O 90%", "motion": "stretches Ge–O"}, {"frequency_cm-1": 838, "symmetry": "Au (∥ b)", "relative_intensity": 0, "raman_active": false, "kinetic_energy": "O 95%", "motion": "stretches Ge–O"}, {"frequency_cm-1": 841, "symmetry": "Bg", "relative_intensity": null, "raman_active": true, "kinetic_energy": "O 96%", "motion": "stretches Ge–O"}]}, "structure": {"cell": {"a": 10.281, "b": 9.068, "c": 5.373, "beta": 107.49}, "sites": [["Ca", "4e", 0, 0.197, 0.25], ["Cu", "4e", 0, 0.5955, 0.25], ["Ge", "8f", 0.2181, 0.0988, 0.7879], ["O", "8f", 0.105, 0.4055, 0.1171], ["O", "8f", 0.1422, 0.2623, 0.6626], ["O", "8f", 0.1428, 0.028, 0.0226]], "relaxed_in": "r²SCAN", "starting_structure": "a measured one from the Crystallography Open Database"}, "ground_state": {"method": "r²SCAN", "program": "dft", "energy_above_hull_meV_per_atom": 49, "magnetic_order": "antiferromagnetic"}, "notes_on_the_results": {"notes": ["The Born charges, as means over directions and each element's atoms, are 2.47 for Ca, 2.23 for Cu, 3.39 for Ge and −1.91 for O. A line's dipole needn't follow from the mean Born charges, since their principal values run from −2.95 to −1.40 for O.", "The remaining notes are on the crystal's structure and ground state.", "Another structure of this formula, a measured one (COD 2100248) in space group P2_1/c, lies 12 meV per atom below the crystal.", "Without a U, the gap in r²SCAN of a compound with moments on an open d shell can be several times too narrow."]}, "run_times": {"this_property": ["r²SCAN finite-difference Γ-point phonons with their ground state (20 atoms, 108 k-points, spin-polarised): 45 min on 16 vCPUs (AMD EPYC).", "r²SCAN single point with Berry-phase polarisation, 31 runs (20 atoms, 252 k-points, spin-polarised): 3.8 to 6.2 min each on 16 vCPUs (AMD EPYC), summing to 2.4 h.", "HSE06 single point (20 atoms, 36 k-points, spin-polarised): 76 s on 16 vCPUs (AMD EPYC).", "HSE06 DFPT permittivity and Born charges with their ground state (20 atoms, 36 k-points, spin-polarised): 21 min on 32 vCPUs (AMD EPYC).", "Together these used 62 vCPU-hours."]}}